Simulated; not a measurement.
{"formula": "In2GeSe", "space_group": "I-42d", "property": "point defect", "of": {"defect": "Ge vacancy"}, "method": {"name": "DD-RSH-CAM supercell at one k-point, with the atoms held where r²SCAN+rVV10 left them after a search in PBEsol, and corrected for its size", "program": "VASP 6.6.1, with our DFT code for the band gap and the permittivities, and pydefect 0.10.1 for the correction", "known_error": "Seven anion vacancies' levels were 0.2 eV from measured ones on average."}, "notes": ["Those differ slightly, which adds to the error of any difference between the runs, and can by itself fail a check."], "caution": "Some of these results are doubtful; see the notes after them.", "values": {"host_band_gap_eV": 0.55, "stable_charges": [2, 0], "further_charges_may_be_stable": true, "transition_levels": [{"charges": "+2/0", "above_valence_band_eV": 0.51, "below_conduction_band_eV": 0.04}]}, "structure": {"cell": {"a": 6.122, "c": 12.458}, "sites": [["In", "8d", 0.2283, 0.25, 0.125], ["Ge", "4a", 0, 0, 0], ["Se", "4b", 0, 0, 0.5]], "relaxed_in": "r²SCAN+rVV10", "starting_structure": "a calculated one from the Alexandria database"}, "ground_state": {"method": "r²SCAN+rVV10", "program": "our DFT code", "energy_above_hull_meV_per_atom": 15, "magnetic_order": "none"}, "notes_on_the_results": {"notes": ["Charges from +4 to −4 were calculated, in a supercell of 48 atoms whose images lie 11.5 Å apart. There, at one mean-value k-point, away from Γ, VASP relaxed 24 defect structures with PBEsol, and then, with r²SCAN+rVV10, the best at each charge that the defect held. A relaxation stops, often at its first step in the second functional, once it is predicted to gain under 4 meV more in the first or 8 meV in the second, and that gain is counted. One that runs out of steps may have up to 50 meV left. The size correction (after Kumagai and Oba) uses a static permittivity of 15.5 to 17.1 by axis, from our DFT code's perturbation theory with r²SCAN. That functional gives this crystal a direct gap of only 0.24 eV, so the permittivity is a rough one, from a coarse k-mesh that avoids the points of high symmetry.", "VASP then ran DD-RSH-CAM on five of the defect's structures and on the perfect cell, with the atoms held. Those are the states that were stable in r²SCAN or might become so, and the hybrid hasn't tested any other charge. The valence-band top is the perfect cell's highest level, moved by r²SCAN's step from its k-point to the true top, and the gap of 0.5 eV is DD-RSH-CAM's by our DFT code. DD-RSH-CAM's share of exact exchange falls from 100% at short range to 7% at long range, which is the inverse of the crystal's electronic permittivity, and is half way between at 0.4 Å.", "As the Fermi level rises through the gap, the defect's charge goes from +2 to 0. (+2/0) lies 0.51 eV above the valence-band top and 0.04 eV below the conduction-band bottom. It takes more than one electron at once, but there the charge +1 lies 0.01 eV higher, so near that a negative U isn't shown. No negative state was found to be stable in the gap (though the crossing (0/−1) lies only 0.22 eV inside the conduction band).", "Counting from the valence-band top, the study from r²SCAN+rVV10's energies, in HSE06's gap of 0.5 eV, has (+2/0) at 0.36 eV. That puts (+2/0) 0.13 eV below HSE06's conduction-band bottom.", "At a charge of +2, its 4 nearest In (at first 2.59 Å away) move by up to 0.7 Å outwards and 0.6 Å inwards. At a charge of 0, its 4 nearest In (at first 2.59 Å away) move by 0.2 to 0.4 Å inwards.", "The study in r²SCAN has these doubts, which the hybrid hasn't tested. With the Fermi level at the valence-band top, Se on Ge's site and a distant vacancy of Se together cost 0.7 eV less, so there this vacancy may turn into such a pair.", "The remaining notes are on the crystal's structure and ground state.", "In r²SCAN+rVV10, a gap as narrow as this crystal's is often half the real one, or less."]}, "run_times": {"this_property": ["Our DFT code, r²SCAN DFPT permittivity and Born charges with their ground state (8 atoms, 200 k-points, 10×10×10 k-mesh for the density and further k-points of its own for the field's response): 5.5 min on 4 vCPUs (Intel Xeon Platinum 8488C).", "Our DFT code, RPA@r²SCAN dielectric matrix at one q-point with its ground state (8 atoms, 4 k-points, 974 empty bands, 150 eV screening cutoff): 23 s on 16 vCPUs (AMD EPYC).", "Our DFT code, DD-RSH-CAM single point (8 atoms, 75 k-points): 55 s on 16 vCPUs (AMD EPYC).", "Our DFT code, DD-RSH-CAM's screened stand-in single point with band energies, 2 runs (8 atoms, 75 k-points): 92 s (bands at 1 k-point) and 99 s (bands at 3 k-points) on 16 vCPUs (AMD EPYC).", "Our DFT code, r²SCAN single point, 2 runs (8 atoms): 6 s (36 k-points) and 12 s (200 k-points) on 4 vCPUs (AMD EPYC).", "Our DFT code, r²SCAN single point with band energies, 4 runs (8 atoms): from 7 s (75 k-points, bands at 4 k-points) to 19 s (5×5×5 k-mesh, bands at 70 k-points) on 4 vCPUs, summing to 47 s.", "Our DFT code, HSE06 single point with band energies, 2 runs (8 atoms, 75 k-points): 56 s (bands at 1 k-point) and 68 s (bands at 3 k-points) on 16 vCPUs (AMD EPYC).", "Our DFT code, r²SCAN DFPT permittivity and Born charges with their ground state (8 atoms, 32 k-points): 7.5 min on 4 vCPUs (Intel Xeon 6975P-C).", "Our DFT code, r²SCAN DFPT Γ-point phonons with their ground state (8 atoms, 32 k-points): 12 min on 4 vCPUs (Intel Xeon 6975P-C).", "pydefect, finite-size charge corrections, 31 runs: 2 to 3 s each on 4 vCPUs (AMD EPYC), summing to 71 s.", "Its runs, timed or not, include those on the perfect crystal, and the semilocal search for the defect's structures."]}}